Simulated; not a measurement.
{"formula": "NbSe2Cl2", "space_group": "P-1", "property": "one free layer's structure and bands, and the energy to peel it off the crystal", "method": {"name": "r²SCAN+rVV10, with HSE06 for the gap that is marked so", "program": "dft", "known_error": "In our tests its exfoliation energies lay within the wide scatter of measurements for three crystals and 35% under the one measurement for a fourth, the gaps of 11 monolayers were on average a fifth narrower than tunnelling spectra give on a substrate (which itself narrows them), and the ionisation energies of three dichalcogenides were within 0.15 eV of the usual values on a substrate, so that with the narrow gaps their affinities came out 0.4 to 0.6 eV too large, while wide-gap BN's ionisation energy was 1.5 eV too small. Those tests were all without HSE06."}, "notes": ["Here k is in the reciprocal vectors of the layer's cell.", "The layer's values leave out spin–orbit coupling.", "The shortest contact between the crystal's layers is Se–Cl.", "The layer was relaxed with about 14 Å of vacuum between its images, keeping its symmetry, and wasn't tested for distortions or unstable vibrations. Its cell is converged to about 0.3% by its stress, with any steps made between relaxations in fixed cells.", "The space group and the ground state are the bulk crystal's, as are the sizes of the errors in the later notes, though their warnings about the method hold for the layer too.", "The remaining notes are on the crystal's structure and ground state.", "The gap in r²SCAN+rVV10 is typically 20 to 30% too narrow, by our tests."], "caution": "Some of these results are doubtful; see the notes after them.", "structure": {"free_layer": {"layer_group_in_its_standard_setting": "c2/m11", "cell": {"a": 6.334, "b": 6.534, "gamma": 118.99}, "columns": ["element", "x", "y", "height_Å"], "atoms": [["Nb", 0.3709, 0.7419, 0.0], ["Nb", 0.6291, 0.2581, 0.0], ["Se", 0.5045, 0.0, -2.18], ["Se", 0.8069, 0.0, -0.945], ["Se", 0.193, 0.0, 0.945], ["Se", 0.4955, 0.0, 2.18], ["Cl", 0.4002, 0.4211, -1.426], ["Cl", 0.9791, 0.5789, -1.426], ["Cl", 0.0209, 0.4211, 1.426], ["Cl", 0.5998, 0.5789, 1.426]], "relaxed_in": "r²SCAN+rVV10"}, "bulk_crystal": {"cell": {"a": 6.346, "b": 6.54, "c": 7.294, "alpha": 66.94, "beta": 68.6, "gamma": 60.99}, "sites": [["Nb", "2i", 0.128, 0.2427, -0.0001], ["Se", "2i", 0.0837, 0.6048, 0.6672], ["Se", "2i", 0.2684, 0.4539, 0.1455], ["Cl", "2i", 0.1594, 0.9871, 0.7836], ["Cl", "2i", 0.4229, 0.8534, 0.2175]], "relaxed_in": "r²SCAN+rVV10", "starting_structure": "a measured one from the Crystallography Open Database"}}, "values": {"exfoliation_energy_meV_per_Å2": 15.2, "exfoliation_energy_meV_per_atom": 55, "layer_band_gap_eV": 1.38, "layer_gap_is_direct": true, "layer_valence_top_at": "k = (0, 0.5)", "layer_conduction_bottom_at": "k = (0, 0.5)", "layer_band_gap_hse06_eV": 2.09, "layer_ionisation_energy_eV": 5.53, "layer_electron_affinity_eV": 4.15, "layer_magnetic_order": "none", "layer_thickness_between_outermost_nuclei_Å": 4.36, "layer_strain_when_freed_percent": {"least": -0.2, "greatest": -0.1}, "layer_spacing_in_the_crystal_Å": 6.55, "shortest_contact_between_layers_Å": 3.48}, "ground_state": {"method": "r²SCAN+rVV10", "program": "dft", "energy_above_hull_meV_per_atom": 0, "magnetic_order": "none"}, "notes_on_the_results": {"notes": ["Where the edges lie is less sure than the gap, since other valleys may come close.", "In HSE06, by the DFT code, at the same positions and without spin–orbit coupling, the layer's gap is 2.09 eV, direct or nearly so. The crystal's gap in HSE06 is 1.87 eV."]}, "run_times": {"this_property": ["r²SCAN+rVV10 single point, 9 runs (10 atoms): from 10 s to 18 s (both of those: 80 k-points) on 4 vCPUs (AMD EPYC), summing to 2.3 min.", "r²SCAN+rVV10 relaxation in a fixed cell, 5 runs (10 atoms, 16 k-points, cell with vacuum): from 7 s (4 steps) to 12 s (5 steps) on 16 vCPUs (AMD EPYC), summing to 48 s.", "r²SCAN+rVV10 single point with band energies, 2 runs (10 atoms, 16 k-points, cell with vacuum): 10 s (bands at 26 k-points) and 12 s (bands at 68 k-points) on 16 vCPUs (AMD EPYC).", "HSE06 single point with band energies (10 atoms, 12 k-points, bands at 3 k-points, cell with vacuum): 18 s on 32 vCPUs (AMD EPYC).", "HSE06 single point with band energies (10 atoms, 72 k-points, bands at 3 k-points): 43 s on 16 vCPUs (Intel Xeon).", "Together these used 49 vCPU-minutes."]}}